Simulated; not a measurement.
{"formula": "PrFe4P12", "space_group": "Im-3", "property": "the elastic constants, and the bulk, shear and Young's moduli", "method": {"name": "small strains, starting from the crystal as relaxed in BLYP", "program": "our DFT code", "run_in": "BLYP", "as_run": ["Our DFT code strained the relaxed crystal, in BLYP."], "in_general": "The cell is strained slightly along each independent direction, its atoms are relaxed, and the elastic constants are read from the stresses, in the ground state's own method and magnetic order. The moduli are Hill's means for a dense polycrystal at 0 K. They say how a perfect crystal gives at first, and nothing of when it yields or breaks. Our DFT code, VASP or ABINIT gives the forces and stresses, and our own scripts fit the constants to them. Outside our DFT code they also relax the atoms, and they correct VASP's stress for its cutoff.", "caveats": ["Our PAW files hold the 4f electrons of Pr in the core, as those of a trivalent ion, so its 4f moments and levels are left out unless a method treats that shell by name."]}, "notes": ["Our DFT code strained the relaxed crystal, in BLYP."], "values": {"bulk_modulus_in_GPa": 126, "shear_modulus_in_GPa": 103, "Young's_modulus_in_GPa": 244}, "structure": {"cell": {"a": 7.992}, "sites": [["Pr", "2a", 0, 0, 0], ["Fe", "8c", 0.25, 0.25, 0.25], ["P", "24g", 0, 0.1498, 0.3526]], "relaxed_in": "BLYP", "starting_structure": "a measured one from the Crystallography Open Database"}, "notes_on_the_results": {"notes": ["Elastic constants in GPa (atoms relaxed under strains of about 2%): C₁₁ = 266, C₁₂ = 56.3, C₄₄ = 102.", "A polycrystal, by Hill's mean: bulk modulus 126 GPa, shear modulus 103 GPa, Young's modulus 244 GPa, Poisson's ratio 0.18."]}, "run_times": {"this_calculation": ["Our DFT code, BLYP relaxation in a fixed cell for the elastic constants, 2 runs (17 atoms, 10×10×10 k-mesh, 5 steps): 1.9 to 2.1 min each on 16 vCPUs (AMD EPYC)."]}}